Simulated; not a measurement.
{"material": "amorphous SiO₂/largely crystalline HfO₂ with an oxide layer of 75% P and 25% Al", "family": "dipole layers between amorphous silica and largely crystalline hafnia", "design": {"dopant": "P", "codopant": "Al", "share": 25}, "added_cations_1e14_per_cm2": {"Al": 1.81, "P": 5.44}, "method": "Learned potentials made this structure. NEP89 quenched the two films, and PET-MAD relaxed them, and then, with every mass set to 25 u, melted the middle of the stack at 5000 K, held it at 3200 K for 4.5 ps, cooled it to 1400 K in 9 ps and then to 100 K, and relaxed it. r²SCAN at 500 eV (PAW, Γ point, dipole correction) then relaxed it for up to 12 steps, towards 0.12 eV/Å. Atoms tagged 0 stayed where the potentials put them, and those tagged 2 moved as one body. The undoped stacks' and crystalline oxides' values were calculated beforehand in the DFT code, with the same PAW files. A threshold shift is the vacuum step of a blank, which is the same stack with a layer of HfO₂, less this stack's. In trials with P alone, no chain of bonds joined the silica to the hafnia in 3 of 16 cells. The shift of such a cell is that of two separate faces with the oxide between them, and not of a bonded gate stack.", "check_against_measurements": "This method missed its check: for six elements, differences between mean shifts were 0.32 V off, where 0.25 was allowed and predicting no change gives 0.44. That supports a large change's direction, and not its size. The other quantities are unchecked. Measured with Al alone, in other stacks: +40 mV for each 10¹⁴/cm² (Suarez-Segovia et al., IEEE Electron Device Letters), and +0.12 V for 0.56 nm of its oxide (Zheng et al., IEEE Transactions on Electron Devices, 2022). No measured shift was compared for P.", "limits": "There is no silicon channel, gate metal or fixed charge, and the layer was put at the interface by hand. The potentials have no explicit long-range electrostatics. PET-MAD's energies favour large dipoles more than r²SCAN's do, so it probably exaggerates differences between layers. The slab's free faces can set its gap. The melt's height is fixed by an assumed volume for each oxide, which the added thickness mostly repeats.", "note": "This is one small glass. Its step scatters from glass to glass by 0.6 to 1.2 V, depending on the layer, so only the mean of many is a prediction. A state's shares are as the DFT code divides it among the atoms, and another division would give other shares.", "zero_of_the_shifts": "The blank only adds HfO₂ to HfO₂, which should shift nothing, yet its vacuum step lies 0.26 ± 0.05 V from that of the stack with no layer, for an unknown cause. So the zero of these shifts is unsure by about that much, and those from the blank were mostly more negative than the measured ones.", "threshold_shift_of_all_cells_V": {"mean": -0.291, "standard_error": 0.093, "cells": 126, "mean_from_the_stack_with_no_layer": -0.027}, "r2SCAN": {"vacuum_step_hafnia_less_silica_eV": -0.855, "slab_gap_eV": 4.321, "highest_filled_state_shares": {"O": 0.95, "Si": 0.0, "Hf": 0.05, "P": 0.0, "Al": 0.0}, "lowest_empty_state_shares": {"O": 0.42, "Si": 0.0, "Hf": 0.57, "P": 0.0, "Al": 0.0}, "threshold_shift_V": -0.764, "largest_force_left_eV_per_angstrom": 0.118, "dopants": {"Al": {"effective_coordination_number": 4.33, "oxygen_bond_angstrom": 1.783, "share_of_its_oxygens_on_Si": 0.33, "share_of_its_oxygens_on_Hf": 0.44}, "P": {"effective_coordination_number": 3.9, "oxygen_bond_angstrom": 1.532, "share_of_its_oxygens_on_Si": 0.19, "share_of_its_oxygens_on_Hf": 0.43}}, "Si_O_Si_bridges": 43, "oxygens_on_one_Si": 10, "O_O_bonds": 0}, "structure_from_the_learned_potentials": {"cell_angstrom": [10.5, 10.5, 30.0], "elements": "O O O O O O Si Si O Si Si O Si Si O O O Si O O O O O Si O Si O O O O O O Si O O Si Si Si O Si O O O O Si O O O Si O O Si Si Si O Si O O O Si O Si O O O Si O O O Si O O O Hf O Hf O O Hf O O O O O Hf Hf O O O O O O Hf O Hf O O O O Hf O O O O O O Hf Hf Hf Hf O O Hf O O O Hf Hf O O O Hf O O O Hf Hf Hf O Hf O O O Hf Hf O O Hf O O O O O Hf O O O P O Al P O O Al P O O O P O P O O O P O O O O O", "tags": "01001011010111000000111110000110010111011001010100001110001000111111111121122112221212221211211211112221111212112222212221212222212112111211211111111111111111111111111111", "positions_angstrom": [[6.141, 8.973, 7.455], [10.148, 3.839, 11.954], [9.391, 1.949, 9.215], [10.166, 5.298, 6.409], [1.11, 7.86, 10.045], [6.963, 2.756, 8.568], [8.319, 3.205, 9.338], [3.729, 0.833, 12.102], [1.742, 6.793, 5.637], [4.644, 8.954, 10.655], [8.683, 5.002, 7.015], [8.636, 0.052, 11.256], [8.574, 3.904, 12.274], [7.458, 9.698, 12.041], [5.403, 3.307, 6.61], [3.148, 7.397, 7.814], [1.824, 9.548, 8.138], [3.17, 6.574, 6.409], [3.683, 3.306, 8.588], [4.172, 9.455, 9.205], [6.112, 9.512, 11.136], [7.983, 2.963, 13.525], [9.456, 6.817, 10.901], [3.541, 3.362, 10.218], [4.589, 7.304, 10.541], [0.199, 6.823, 6.16], [8.494, 9.266, 6.731], [4.538, 7.1, 5.681], [6.724, 8.22, 5.16], [3.844, 1.906, 10.862], [1.876, 3.708, 13.275], [7.877, 6.436, 6.794], [0.592, 8.653, 8.725], [1.993, 3.693, 10.619], [10.077, 9.801, 9.209], [9.012, 0.388, 9.695], [0.478, 7.175, 11.353], [0.65, 8.52, 14.207], [7.638, 0.006, 8.97], [7.998, 6.67, 11.601], [7.428, 0.017, 13.484], [3.407, 5.007, 6.661], [8.854, 4.558, 8.589], [1.3, 5.875, 11.812], [5.357, 8.448, 6.098], [8.153, 5.429, 12.658], [4.016, 9.436, 6.44], [2.273, 6.359, 17.401], [8.147, 7.855, 5.949], [7.968, 3.675, 6.33], [6.979, 1.038, 6.622], [7.304, 10.127, 7.443], [1.558, 2.23, 13.866], [5.3, 5.879, 10.078], [10.208, 9.758, 14.498], [4.506, 4.257, 7.577], [0.11, 7.644, 7.562], [5.345, 5.358, 8.49], [7.798, 8.107, 12.347], [3.329, 9.028, 7.889], [9.567, 7.525, 5.181], [6.842, 2.643, 6.958], [7.894, 3.425, 10.888], [2.389, 1.151, 12.99], [3.604, 9.749, 11.639], [6.928, 3.258, 14.762], [4.511, 4.604, 10.764], [6.398, 6.735, 15.276], [6.844, 6.188, 10.558], [1.213, 4.277, 11.907], [0.569, 8.135, 12.663], [5.061, 0.979, 12.945], [10.365, 3.55, 24.838], [3.722, 7.492, 18.313], [2.726, 7.482, 19.932], [10.363, 10.241, 23.313], [5.114, 9.122, 23.025], [5.442, 2.826, 18.64], [6.794, 9.235, 19.392], [5.113, 6.4, 22.826], [5.114, 3.871, 23.016], [6.862, 3.551, 24.836], [1.569, 4.77, 19.185], [8.613, 9.126, 23.02], [1.488, 1.044, 20.165], [6.863, 4.989, 23.306], [10.366, 6.357, 24.778], [10.361, 1.107, 24.79], [10.489, 2.338, 20.308], [1.612, 9.121, 23.021], [7.053, 2.448, 20.901], [4.661, 5.735, 18.833], [1.613, 7.648, 24.41], [0.049, 7.388, 20.468], [5.425, 1.474, 20.413], [8.614, 3.876, 23.024], [7.842, 3.407, 16.107], [5.99, 9.175, 15.113], [2.211, 8.815, 14.668], [6.956, 1.726, 17.431], [5.121, 1.15, 22.829], [8.613, 6.403, 22.823], [3.36, 8.797, 24.84], [8.429, 2.479, 18.482], [6.833, 5.476, 21.122], [3.43, 5.199, 21.242], [9.233, 4.092, 17.496], [1.613, 2.402, 24.414], [5.071, 6.275, 20.764], [5.113, 7.65, 24.413], [1.72, 1.838, 18.055], [8.768, 5.185, 18.962], [10.366, 4.987, 23.307], [3.364, 6.354, 24.782], [1.618, 6.398, 22.824], [10.362, 8.798, 24.837], [3.363, 10.235, 23.312], [9.089, 0.79, 14.689], [6.863, 6.357, 24.781], [6.864, 8.799, 24.838], [8.614, 1.155, 22.829], [10.092, 9.044, 19.472], [1.615, 3.869, 23.02], [8.164, 7.926, 19.931], [3.365, 3.548, 24.837], [3.364, 4.987, 23.307], [8.613, 7.653, 24.408], [5.115, 2.403, 24.411], [3.366, 1.106, 24.781], [8.769, 1.474, 20.568], [1.61, 1.148, 22.832], [8.563, 10.412, 19.185], [2.013, 2.234, 15.483], [6.864, 10.241, 23.314], [8.768, 6.147, 20.653], [10.314, 10.376, 21.134], [1.702, 10.476, 16.37], [8.614, 2.403, 24.415], [6.057, 1.964, 15.253], [1.28, 9.924, 19.071], [6.868, 1.108, 24.789], [3.435, 1.114, 20.647], [5.918, 0.419, 18.624], [1.564, 6.047, 20.749], [5.609, 4.806, 16.604], [3.089, 4.007, 17.345], [3.999, 6.0, 14.964], [5.335, 5.523, 15.281], [8.239, 8.217, 15.718], [4.696, 4.211, 17.97], [2.92, 9.708, 15.741], [10.5, 1.896, 13.809], [3.945, 0.134, 15.182], [5.681, 0.357, 14.425], [6.673, 8.131, 15.931], [0.661, 4.419, 16.935], [3.48, 8.851, 16.852], [9.92, 8.037, 17.552], [9.449, 7.325, 16.314], [6.326, 8.156, 17.406], [1.903, 4.891, 17.698], [7.903, 0.479, 16.253], [8.937, 5.925, 16.417], [10.353, 5.036, 21.277], [1.284, 1.5, 16.663], [5.193, 8.067, 19.839], [6.6, 10.323, 21.081], [6.024, 4.529, 14.26], [0.038, 7.34, 15.192], [10.288, 1.572, 16.433]]}, "structure_after_r2SCAN": {"cell_angstrom": [10.5, 10.5, 30.0], "elements": "O O O O O O Si Si O Si Si O Si Si O O O Si O O O O O Si O Si O O O O O O Si O O Si Si Si O Si O O O O Si O O O Si O O Si Si Si O Si O O O Si O Si O O O Si O O O Si O O O Hf O Hf O O Hf O O O O O Hf Hf O O O O O O Hf O Hf O O O O Hf O O O O O O Hf Hf Hf Hf O O Hf O O O Hf Hf O O O Hf O O O Hf Hf Hf O Hf O O O Hf Hf O O Hf O O O O O Hf O O O P O Al P O O Al P O O O P O P O O O P O O O O O", "tags": "01001011010111000000111110000110010111011001010100001110001000111111111121122112221212221211211211112221111212112222212221212222212112111211211111111111111111111111111111", "positions_angstrom": [[6.141, 8.973, 7.455], [10.148, 3.769, 11.889], [9.391, 1.949, 9.215], [10.166, 5.298, 6.409], [1.12, 7.8, 9.991], [6.963, 2.756, 8.568], [8.321, 3.202, 9.327], [3.728, 0.785, 12.041], [1.742, 6.793, 5.637], [4.637, 8.904, 10.638], [8.683, 5.002, 7.015], [8.636, 0.024, 11.238], [8.582, 3.847, 12.239], [7.468, 9.628, 11.984], [5.403, 3.307, 6.61], [3.148, 7.397, 7.814], [1.824, 9.548, 8.138], [3.17, 6.574, 6.409], [3.683, 3.306, 8.588], [4.172, 9.455, 9.205], [6.118, 9.433, 11.096], [7.99, 2.839, 13.427], [9.444, 6.725, 10.81], [3.543, 3.33, 10.211], [4.57, 7.263, 10.516], [0.199, 6.823, 6.16], [8.494, 9.266, 6.731], [4.538, 7.1, 5.681], [6.724, 8.22, 5.16], [3.851, 1.861, 10.809], [1.849, 3.653, 13.255], [7.877, 6.436, 6.794], [0.592, 8.653, 8.725], [1.997, 3.657, 10.605], [10.077, 9.801, 9.209], [9.016, 0.389, 9.691], [0.456, 7.108, 11.276], [0.621, 8.434, 14.077], [7.638, 0.006, 8.97], [8.014, 6.601, 11.571], [7.416, -0.064, 13.417], [3.407, 5.007, 6.661], [8.854, 4.558, 8.589], [1.273, 5.831, 11.798], [5.357, 8.448, 6.098], [8.195, 5.377, 12.644], [4.016, 9.436, 6.44], [2.263, 6.169, 17.096], [8.147, 7.855, 5.949], [7.968, 3.675, 6.33], [6.979, 1.038, 6.622], [7.304, 10.127, 7.443], [1.538, 2.152, 13.79], [5.288, 5.842, 10.083], [10.193, 9.665, 14.434], [4.506, 4.257, 7.577], [0.11, 7.644, 7.562], [5.345, 5.358, 8.49], [7.841, 8.051, 12.29], [3.329, 9.028, 7.889], [9.567, 7.525, 5.181], [6.842, 2.643, 6.958], [7.868, 3.418, 10.859], [2.378, 1.105, 12.896], [3.592, 9.692, 11.613], [6.884, 3.104, 14.623], [4.509, 4.565, 10.764], [6.388, 6.536, 15.032], [6.824, 6.135, 10.572], [1.204, 4.23, 11.886], [0.504, 8.134, 12.522], [5.075, 0.902, 12.86], [10.32, 3.28, 24.579], [3.665, 7.288, 18.104], [2.638, 7.251, 19.685], [10.318, 9.971, 23.053], [5.068, 8.853, 22.766], [5.361, 2.627, 18.432], [6.755, 9.002, 19.148], [5.067, 6.131, 22.567], [5.069, 3.601, 22.757], [6.816, 3.282, 24.576], [1.462, 4.598, 18.861], [8.568, 8.856, 22.761], [1.444, 0.771, 20.007], [6.818, 4.72, 23.047], [10.32, 6.087, 24.519], [10.316, 0.838, 24.53], [10.459, 2.088, 20.127], [1.567, 8.851, 22.762], [6.997, 2.18, 20.665], [4.596, 5.518, 18.588], [1.567, 7.379, 24.15], [-0.008, 7.155, 20.263], [5.368, 1.202, 20.235], [8.569, 3.606, 22.764], [7.808, 3.256, 15.959], [5.969, 8.974, 14.875], [2.196, 8.702, 14.496], [6.89, 1.558, 17.289], [5.076, 0.88, 22.569], [8.568, 6.133, 22.564], [3.315, 8.527, 24.581], [8.404, 2.281, 18.298], [6.786, 5.218, 20.863], [3.382, 4.949, 20.976], [9.248, 3.868, 17.285], [1.568, 2.132, 24.155], [5.038, 6.03, 20.513], [5.067, 7.38, 24.153], [1.734, 1.652, 17.939], [8.749, 4.992, 18.699], [10.32, 4.718, 23.047], [3.318, 6.084, 24.522], [1.572, 6.128, 22.564], [10.316, 8.528, 24.578], [3.318, 9.965, 23.052], [9.076, 0.695, 14.613], [6.817, 6.088, 24.522], [6.818, 8.529, 24.579], [8.569, 0.886, 22.57], [10.051, 8.804, 19.244], [1.57, 3.599, 22.76], [8.114, 7.686, 19.68], [3.319, 3.278, 24.578], [3.319, 4.717, 23.048], [8.567, 7.383, 24.149], [5.07, 2.134, 24.152], [3.32, 0.836, 24.522], [8.731, 1.228, 20.345], [1.564, 0.879, 22.572], [8.519, 10.172, 18.953], [2.011, 2.071, 15.389], [6.818, 9.971, 23.054], [8.722, 5.917, 20.41], [10.254, 10.118, 20.9], [1.704, 10.311, 16.239], [8.568, 2.133, 24.156], [6.016, 1.825, 15.146], [1.246, 9.682, 18.864], [6.822, 0.838, 24.53], [3.391, 0.753, 20.496], [5.87, 0.202, 18.424], [1.507, 5.794, 20.491], [5.544, 4.63, 16.356], [3.048, 3.811, 17.083], [3.981, 5.855, 14.672], [5.295, 5.35, 15.031], [8.223, 8.022, 15.494], [4.643, 4.006, 17.72], [2.917, 9.558, 15.585], [10.483, 1.812, 13.727], [3.946, -0.009, 15.046], [5.688, 0.214, 14.316], [6.658, 7.93, 15.691], [0.644, 4.231, 16.596], [3.485, 8.671, 16.66], [9.894, 7.81, 17.333], [9.427, 7.116, 16.084], [6.31, 7.942, 17.165], [1.863, 4.71, 17.387], [7.843, 0.306, 16.113], [8.934, 5.712, 16.167], [10.303, 4.785, 21.014], [1.287, 1.323, 16.552], [5.144, 7.828, 19.599], [6.548, 10.046, 20.853], [5.983, 4.336, 14.031], [0.024, 7.185, 14.972], [10.282, 1.413, 16.345]]}, "run_times": ["melt and quench of 2 cells with the learned potential PET-MAD, 64 runs (170 atoms): 2,314 to 6,516 s each on 4 vCPUs (AMD EPYC, Intel Xeon).", "r²SCAN relaxation, 128 runs (170 atoms): 113 to 1,440 s each on 16 vCPUs (AMD EPYC, Intel Xeon).", "HSE06 single point, 3 runs (170 atoms): 576 to 967 s each on 16 vCPUs (AMD EPYC, Intel Xeon)."]}